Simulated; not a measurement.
{"formula": "Hf3PdC", "space_group": "Cmcm", "property": "relaxed structure and formation energy", "method": {"name": "r²SCAN", "program": "dft", "known_error": "On alloys and other crystals with few anions or none in our tests, it missed measured formation enthalpies by 0.05 eV per atom and volumes by 1.5% on average. Its competing phases and elements may have used any of our builds. Put on one zero, their energies agreed within 0.13 meV per atom in nine of ten, but about one magnetic run in fifty ended in another state."}, "notes": ["A learned potential took the relaxation's first steps, and DFT finished it. No distortion of lower symmetry was looked for, except any that an order of spins or orbitals brings, so the crystal may be unstable against one.", "The values with spin–orbit coupling rest on a further run, with no atom moved. All the others leave it out.", "The hull is built from a list of measured and predicted phases of these elements, in the same method. Most of those were relaxed by a learned potential and then loosely by DFT, which in a few left the potential's cell as it was.", "In our tests the cohesive energies of 22 transition metals missed by 0.4 eV per atom on average, and a compound carries its elements' errors in proportion.", "The states at the Fermi level are averaged over about 0.1 eV.", "A label such as Hf1 counts that element's sites, in the structure's order.", "Our list of phases has no other structure of this formula, so none was compared."], "structure": {"cell": {"a": 3.295, "b": 11.613, "c": 8.883}, "sites": [["Hf", "4c", 0, 0.0559, 0.25], ["Hf", "8f", 0, 0.3732, 0.0589], ["Pd", "4c", 0, 0.7482, 0.25], ["C", "4a", 0, 0, 0]], "relaxed_in": "r²SCAN", "before_relaxation": {"source": "a calculated one from the Open Quantum Materials Database", "space_group": "Cmcm", "cell": {"a": 3.303, "b": 11.663, "c": 8.89}, "sites": [["Hf", "4c", 0, 0.0547, 0.25], ["Hf", "8f", 0, 0.3732, 0.0577], ["Pd", "4c", 0, 0.7479, 0.25], ["C", "4a", 0, 0, 0]]}}, "values": {"formation_energy_eV_per_atom": -0.761, "energy_above_hull_meV_per_atom": 0, "cohesive_energy_eV_per_atom": 6.92, "band_gap_eV": 0.0, "states_at_fermi_level_per_eV_per_atom": 0.55, "unenhanced_sommerfeld_coefficient_mJ_per_K2_per_mol_of_atoms": 1.29, "density_g_per_cm3": 12.78, "volume_Å3_per_atom": 17.0, "magnetic_order": "none", "formation_energy_with_spin_orbit_eV_per_atom": -0.764, "band_gap_with_spin_orbit_eV": 0.0, "states_at_fermi_level_with_spin_orbit_per_eV_per_atom": 0.55, "dimensions_of_bonding": 3, "is_polar": false, "nearest_neighbours_Å": {"Hf–C": 2.27, "Hf–Pd": 2.77}, "neighbours": {"Hf1": "2 C at 2.31 Å (147° apart), 2 Pd at 2.77 Å and 10 Hf (4 at 3.18, 2 at 3.30 and 4 at 3.31 Å)", "Hf2": "2 C at 2.27 Å (93° apart), 3 Pd (2 at 2.78 and 1 at 3.08 Å) and 10 Hf at 3.13 to 3.46 Å", "Pd": "8 Hf (2 at 2.77, 4 at 2.78 and 2 at 3.08 Å)", "C": "6 Hf (4 at 2.27 and 2 at 2.31 Å) [CHf₆ octahedron, angles 87 to 93°]"}, "shortest_distances_of_other_pairs_Å": {"Pd–Pd": 3.3}, "lowest_mixture_of_other_formulas": [{"formula": "Hf2Pd", "space_group": "I4/mmm", "share_of_atoms": 0.48, "formation_energy_eV_per_atom": -0.514, "structure_is_from": "the Materials Project"}, {"formula": "Hf6C5", "space_group": "C2/m", "share_of_atoms": 0.44, "formation_energy_eV_per_atom": -1.04, "structure_is_from": "Alexandria"}, {"formula": "HfPd", "space_group": "Cmcm", "share_of_atoms": 0.08, "formation_energy_eV_per_atom": -0.684, "structure_is_by_analogy": true}], "energy_above_that_mixture_meV_per_atom": -2}, "notes_on_the_results": {"notes": ["The formation energy is relative to hcp Hf, fcc Pd (ferromagnetic in r²SCAN, unlike the real metal; the moments lower that metal by about 10 meV per Pd atom) and graphite.", "The relaxed crystal is itself among the listed phases, one from OQMD.", "No lower state came from starting with parallel spins."]}, "run_times": {"relaxation_and_ground_state": ["The learned potential PET-MAD, first guess at the structure, which DFT may not use (10 atoms): 16 s on 4 vCPUs (AMD EPYC).", "r²SCAN single point, 5 runs (10 atoms): from 16 s (81 k-points, spin-polarised) to 46 s (180 k-points, spin-polarised, light settings) on 4 vCPUs, summing to 2.5 min.", "r²SCAN relaxation (10 atoms, 288 k-points, 5 steps): 62 s on 4 vCPUs (Intel Xeon Platinum 8375C).", "r²SCAN relaxation (10 atoms, 600 k-points, 5 steps): 28 s on 16 vCPUs (AMD EPYC).", "r²SCAN single point with band energies (10 atoms, 288 k-points, bands at 242 k-points): 45 s on 4 vCPUs (Intel Xeon 6975P-C).", "r²SCAN single point with density of states (10 atoms, 108 k-points, 864-point k-mesh for the density of states): 27 s on 4 vCPUs (Intel Xeon 6975P-C).", "r²SCAN+SOC single point with density of states (10 atoms, 108 k-points, 864-point k-mesh for the density of states): 2.1 min on 4 vCPUs (Intel Xeon 6975P-C).", "Together these used 36 vCPU-minutes."]}}